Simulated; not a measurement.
{"subject": "A step of wet etching: the Si–O bond of Si(OH)F₂–OSiH₃, attacked in water by H₃O⁺ (hydrolysis), with 6 further water molecules", "context": "The cluster is a free molecule that stands for one site of SiO₂, with no lattice to hold it. The etchant is met in acid baths. Clusters and etchants are crossed systematically, so this needn't be a workable etch, and one step's rate isn't a film's etch rate.", "cluster_smiles": "O[Si:1](F)(F)[O:2][SiH3]", "etchant_smiles": "[OH3+:3]", "numbered_atoms": "1 is the centre, 2 leaves it, and 3 or an atom like it attacks. Protons on N, O, S and halogens are free to move, so the names are of the starting forms.", "total_charge": 1, "method": {"search": "A learned potential (OrbMol-v2), with a correction for the solvent that we fitted to DFT, searched at random for the complexes, intermediates and saddles, with protons passing directly or by way of the other molecules. It kept only paths on which the named etchant breaks the named bond, though a water may bind the centre too, and which leave the cluster's other bonds whole. So an attack by another of the molecules, on another bond or on a capping group may be faster. Most of that search ran on a quicker network that we taught to copy the potential, which then refined the lowest. All structures are closed shells, so no path by way of radicals, or of the solid's own electrons and holes, was searched.", "structures_and_vibrations": "B3LYP-D4 in PySCF, in a C-PCM continuum of water with SMD's radii (but at least 2 Å for metals), then converged the lowest candidates, followed each saddle downhill to both its ends by relaxations in short steps, and gave the vibrations, by differences of its forces. Its basis is def2-SVP on H to F, and def2-TZVP on heavier atoms without the main groups' f functions, with diffuse functions on N, chalcogens and halogens. Every structure, vibration and energy here is from DFT or beyond. ", "energies": "Final energies are single points by PySCF, in the def2-TZVPD basis with density fitting, in SMD's continuum of water at 25 °C, with SMD18's radii for Br and I and at least 2 Å for each metal. Elements past Kr have def2's scalar-relativistic core potentials, and there is no other relativity, no spin–orbit coupling and no counterpoise correction. The second continuum is C-PCM, with 1.2 times the van der Waals radii (1.32 Å for H, and at least 2.4 Å for metals) and no surface tensions. The values in a vacuum are on the same structures. There most ions with two or more negative charges don't bind their last electrons, which only the basis holds in. CCSD(T) is a composite estimate of its basis limit in a vacuum, with ωB97M-V's solvation energy added: Hartree–Fock in quadruple zeta, MP2's correlation extrapolated from triple and quadruple zeta (both by PySCF), and Psi4's DLPNO-CCSD(T) less its local MP2 in triple zeta, with its normal cut-offs, but for a tight one on pairs and looser ones on triples. The bases are jun-cc-pV(n+d)Z for H, B to F and Al to Cl, cc-pwCVnZ for the d block, and aug-cc-pwCVnZ less its highest diffuse shell for the heavier p block, with core potentials from Cu on. The d block's outer cores and the heavier p block's d shells are correlated, and other cores are frozen. On 14 small reactions of ours, the local approximation was 0.014 eV (0.6% of their mean size) from canonical CCSD(T) on average, and at most 0.04 eV (3%), and bound every complex a little too weakly.", "charges_and_bond_orders": "Charges, Wiberg's bond orders (both in intrinsic atomic orbitals) and frontier levels are ωB97M-V's in SMD. Atoms are numbered by their lines in that point's own structure, and angles are in degrees.", "free_energies": "A free energy adds to each method's energy the zero-point and thermal terms of a rigid rotor and harmonic oscillator, with Grimme's free-rotor entropy for soft modes, at 1 mol/L. Each state is the lowest arrangement that was found for it, with no symmetry number or entropy of conformers, so values are for one bond. Changes of conformer and of hydrogen bonds, the moves of protons away from an intermediate's centre or within the reactants' and products' complexes, and a metal's uptake of water are all taken to be fast.", "barriers_and_rates": "The barrier is the largest rise in free energy along the path, from the separate reactants, their complex, or any intermediate that is reached before that rise's top. B3LYP-D4, with estimated thermal terms, judges which minima off the path are so reached. But where such a minimum seemed deep enough to raise the barrier, and its way in lay within about 30 kJ/mol of that top, ωB97M-V at 25 °C settles it for all methods. Every method's barrier is along the path that is lowest by ωB97M-V, which needn't be its own lowest. Rates are Eyring's, with no tunnelling or recrossing. The continuum is that of pure water at 25 °C at every temperature, which is a rough stand-in for a hot or concentrated bath, and its own entropy is counted in the energy. Bringing molecules together costs a gas's entropy here, so a barrier from the separate reactants probably grows too fast with temperature, by roughly 15 kJ/mol in 100 K, and these rates give no reliable activation energy."}, "known_errors": "These calculations missed their check against measurements, in every method. On 31 measured rates of molecules in water, ωB97M-V's barriers are 13 kJ/mol (17%) off on average, which is over a hundredfold in rate. It orders 49 of 53 clearly different pairs of molecules' rates rightly, but its differences are about as far off as the measured ones are large. Against 19 etch rates of Si, Ge and their compounds, each taken as one site's barrier, it's 27 kJ/mol (30%) off, and orders only 16 of 21 clear pairs rightly, so it doesn't predict selectivities. Its 22 activation energies are 30 kJ/mol (51%) too low on average. No molecule tested an oxidation, fluoride's attack on Si, or any bond of Si or Ge but Si–O, and nothing tested HfO₂, ZrO₂, a low-k film or any III–V compound but AlN. For Si–O bonds, ωB97M-V's barriers are 13 kJ/mol (19%) too high on average for four methylsiloxanes with H₃O⁺ and OH⁻, but 30 (30%) too low against six etch rates of silica. H₃O⁺ has to stay beside the bond, and one of its own few waters attacks, so its barrier is probably higher than in a bath. Water's own path also runs in such a bath, so a barrier above water's doesn't mean that this etchant slows the step. In our own tests, three new searches in place of the one, with an earlier and less thorough way of following them up, moved 102 barriers by 4 kJ/mol (6%) on average, 13 of them by over 10, and by at most 26. Converging and vibrating the structures again in a triple-zeta basis on every atom moved 21 smaller cases' barriers by 1.2 kJ/mol (1.4%) on average, and by at most 4. The forces leave out the grid's response. Adding it, on a finer grid, moved 34 structures' free energies by 0.3 kJ/mol on average (0.4% of a typical barrier), and by at most 3.", "separate_reactants": {"about": "The zero of every level is the cluster alone at 1 mol/L, and the etchant together with its waters at 1 mol/L, each in the continuum. The etchant's waters are arranged as in a further search, for forms with fewer hydrogen bonds, whose softer vibrations lower the free energy. ", "cluster": {"centre": "Si2", "centre's_charge": 2.09, "centre's_neighbours": [{"atoms": "Si2–O5", "group": "O(Si), which leaves", "length_ang": 1.585, "bond_order": 0.78, "charge": -1.02, "hydrogen_bonds_accepted": 0}, {"atoms": "Si2–O1", "group": "OH", "length_ang": 1.609, "bond_order": 0.79, "charge": -0.91, "hydrogen_bonds_accepted": 0, "angle_from_the_leaving_atom": 111}, {"atoms": "Si2–F3", "group": "F", "length_ang": 1.598, "bond_order": 0.64, "charge": -0.58, "hydrogen_bonds_accepted": 0, "angle_from_the_leaving_atom": 110}, {"atoms": "Si2–F4", "group": "F", "length_ang": 1.598, "bond_order": 0.64, "charge": -0.58, "hydrogen_bonds_accepted": 0, "angle_from_the_leaving_atom": 110}], "highest_filled_eV": -11.554, "lowest_empty_eV": 0.622, "imaginary_modes_counted_as_real_per_cm": ["61i"]}, "etchant_with_its_waters": {"molecules": "H₃O⁺ + 6 H₂O", "highest_filled_eV": -11.662, "imaginary_modes_counted_as_real_per_cm": ["61i", "9i"]}}, "mechanism": "associative: the centre takes a new group, and the bond breaks afterwards", "lowest_path_found": [{"point": "the reactants' complex", "molecules": "Si₂H₄O₂F₂ + H₃O⁺ + 6 H₂O", "free_energy_at_25_C_kJ_per_mol": {"ωB97M-V": 27.7, "PBE0-D3(BJ)": 20.9, "r²SCAN-D4": 17.4, "LC-ωPBE-D3(BJ)": 31.8, "ωB97M-V in C-PCM": 34.2}, "energy_without_thermal_terms_by_ωB97M-V_kJ_per_mol": -53.8, "centre": "Si2", "centre's_charge": 2.07, "centre's_neighbours": [{"atoms": "Si2–O5", "group": "O(Si), which leaves", "length_ang": 1.588, "bond_order": 0.78, "charge": -1.02, "hydrogen_bonds_accepted": 0}, {"atoms": "Si2–O1", "group": "OH", "length_ang": 1.599, "bond_order": 0.82, "charge": -0.92, "hydrogen_bonds_accepted": 1, "angle_from_the_leaving_atom": 115}, {"atoms": "Si2–F3", "group": "F", "length_ang": 1.597, "bond_order": 0.64, "charge": -0.57, "hydrogen_bonds_accepted": 0, "angle_from_the_leaving_atom": 109}, {"atoms": "Si2–F4", "group": "F", "length_ang": 1.609, "bond_order": 0.62, "charge": -0.57, "hydrogen_bonds_accepted": 1, "angle_from_the_leaving_atom": 109}]}, {"point": "saddle 1", "what": "Between the two ends of its descents, Si2–O13 forms.", "unstable_mode_per_cm": "146i", "that_mode_mostly_changes": ["Si2–O13"], "free_energy_at_25_C_kJ_per_mol": {"ωB97M-V": 49.8, "PBE0-D3(BJ)": 53.4, "r²SCAN-D4": 46.1, "LC-ωPBE-D3(BJ)": 56.9, "ωB97M-V in C-PCM": 59.0}, "energy_without_thermal_terms_by_ωB97M-V_kJ_per_mol": -38.2, "centre": "Si2", "centre's_charge": 2.01, "centre's_neighbours": [{"atoms": "Si2–O5", "group": "O(Si), which leaves", "length_ang": 1.624, "bond_order": 0.73, "charge": -1.01, "hydrogen_bonds_accepted": 1}, {"atoms": "Si2–O1", "group": "OH", "length_ang": 1.628, "bond_order": 0.76, "charge": -0.89, "hydrogen_bonds_accepted": 1, "angle_from_the_leaving_atom": 119}, {"atoms": "Si2–F3", "group": "F", "length_ang": 1.606, "bond_order": 0.64, "charge": -0.57, "hydrogen_bonds_accepted": 0, "angle_from_the_leaving_atom": 118}, {"atoms": "Si2–F4", "group": "F", "length_ang": 1.632, "bond_order": 0.58, "charge": -0.61, "hydrogen_bonds_accepted": 0, "angle_from_the_leaving_atom": 98}, {"atoms": "Si2–O13", "group": "OH₂", "length_ang": 2.307, "bond_order": 0.21, "charge": -0.74, "hydrogen_bonds_accepted": 0, "angle_from_the_leaving_atom": 82}]}, {"point": "intermediate 1", "what": "an adduct", "molecules": "Si₂H₆O₃F₂ + H₃O⁺ + 5 H₂O", "free_energy_at_25_C_kJ_per_mol": {"ωB97M-V": 35.2, "PBE0-D3(BJ)": 37.2, "r²SCAN-D4": 28.8, "LC-ωPBE-D3(BJ)": 38.7, "ωB97M-V in C-PCM": 48.3}, "energy_without_thermal_terms_by_ωB97M-V_kJ_per_mol": -56.4, "centre": "Si2", "centre's_charge": 1.98, "centre's_neighbours": [{"atoms": "Si2–O5", "group": "O(Si), which leaves", "length_ang": 1.66, "bond_order": 0.67, "charge": -1.01, "hydrogen_bonds_accepted": 1}, {"atoms": "Si2–O1", "group": "OH", "length_ang": 1.663, "bond_order": 0.71, "charge": -0.87, "hydrogen_bonds_accepted": 1, "angle_from_the_leaving_atom": 124}, {"atoms": "Si2–F3", "group": "F", "length_ang": 1.693, "bond_order": 0.53, "charge": -0.62, "hydrogen_bonds_accepted": 0, "angle_from_the_leaving_atom": 93}, {"atoms": "Si2–F4", "group": "F", "length_ang": 1.632, "bond_order": 0.6, "charge": -0.59, "hydrogen_bonds_accepted": 0, "angle_from_the_leaving_atom": 116}, {"atoms": "Si2–O12", "group": "OH₂", "length_ang": 1.825, "bond_order": 0.45, "charge": -0.71, "hydrogen_bonds_accepted": 0, "angle_from_the_leaving_atom": 88}]}, {"point": "saddle 2", "what": "Between the two ends of its descents, H30 moves from O12 to O11.", "unstable_mode_per_cm": "353i", "that_mode_mostly_changes": ["O12–H30", "O11–H30"], "free_energy_at_25_C_kJ_per_mol": {"ωB97M-V": 46.3, "PBE0-D3(BJ)": 42.5, "r²SCAN-D4": 32.2, "LC-ωPBE-D3(BJ)": 47.8, "ωB97M-V in C-PCM": 63.6}, "energy_without_thermal_terms_by_ωB97M-V_kJ_per_mol": -40.7, "centre": "Si2", "centre's_charge": 1.96, "centre's_neighbours": [{"atoms": "Si2–O5", "group": "O(Si), which leaves", "length_ang": 1.653, "bond_order": 0.7, "charge": -1.02, "hydrogen_bonds_accepted": 0}, {"atoms": "Si2–O1", "group": "OH", "length_ang": 1.679, "bond_order": 0.69, "charge": -0.88, "hydrogen_bonds_accepted": 1, "angle_from_the_leaving_atom": 121}, {"atoms": "Si2–F3", "group": "F", "length_ang": 1.736, "bond_order": 0.46, "charge": -0.61, "hydrogen_bonds_accepted": 1, "angle_from_the_leaving_atom": 91}, {"atoms": "Si2–F4", "group": "F", "length_ang": 1.695, "bond_order": 0.51, "charge": -0.65, "hydrogen_bonds_accepted": 0, "angle_from_the_leaving_atom": 92}, {"atoms": "Si2–O12", "group": "OH", "length_ang": 1.702, "bond_order": 0.61, "charge": -0.79, "hydrogen_bonds_accepted": 1, "angle_from_the_leaving_atom": 119}], "other_changing_bonds": [{"atoms": "O11–H30", "length_ang": 1.17, "bond_order": 0.45}, {"atoms": "O12–H30", "length_ang": 1.245, "bond_order": 0.37}]}, {"point": "intermediate 2", "what": "an adduct", "molecules": "Si₂H₅O₃F₂⁻ + 2 H₃O⁺ + 4 H₂O", "free_energy_at_25_C_kJ_per_mol": {"ωB97M-V": 39.4, "PBE0-D3(BJ)": 36.1, "r²SCAN-D4": 27.7, "LC-ωPBE-D3(BJ)": 39.3, "ωB97M-V in C-PCM": 57.8}, "energy_without_thermal_terms_by_ωB97M-V_kJ_per_mol": -53.9, "centre": "Si2", "centre's_charge": 1.95, "centre's_neighbours": [{"atoms": "Si2–O5", "group": "O(Si), which leaves", "length_ang": 1.654, "bond_order": 0.69, "charge": -1.02, "hydrogen_bonds_accepted": 0}, {"atoms": "Si2–O1", "group": "OH", "length_ang": 1.683, "bond_order": 0.68, "charge": -0.87, "hydrogen_bonds_accepted": 1, "angle_from_the_leaving_atom": 119}, {"atoms": "Si2–F3", "group": "F", "length_ang": 1.696, "bond_order": 0.5, "charge": -0.64, "hydrogen_bonds_accepted": 0, "angle_from_the_leaving_atom": 94}, {"atoms": "Si2–F4", "group": "F", "length_ang": 1.747, "bond_order": 0.46, "charge": -0.62, "hydrogen_bonds_accepted": 1, "angle_from_the_leaving_atom": 90}, {"atoms": "Si2–O12", "group": "OH", "length_ang": 1.69, "bond_order": 0.65, "charge": -0.84, "hydrogen_bonds_accepted": 1, "angle_from_the_leaving_atom": 119}]}, {"point": "saddle 3", "what": "Between the two ends of its descents, H21 moves from O8 to O5.", "unstable_mode_per_cm": "517i", "that_mode_mostly_changes": ["O5–H21", "O8–H21"], "free_energy_at_25_C_kJ_per_mol": {"ωB97M-V": 64.5, "PBE0-D3(BJ)": 59.3, "r²SCAN-D4": 49.2, "LC-ωPBE-D3(BJ)": 64.6, "ωB97M-V in C-PCM": 84.2}, "energy_without_thermal_terms_by_ωB97M-V_kJ_per_mol": -27.7, "centre": "Si2", "centre's_charge": 1.96, "centre's_neighbours": [{"atoms": "Si2–O5", "group": "O(Si), which leaves", "length_ang": 1.852, "bond_order": 0.44, "charge": -0.93, "hydrogen_bonds_accepted": 1}, {"atoms": "Si2–O1", "group": "OH", "length_ang": 1.67, "bond_order": 0.69, "charge": -0.88, "hydrogen_bonds_accepted": 1, "angle_from_the_leaving_atom": 90}, {"atoms": "Si2–F3", "group": "F", "length_ang": 1.677, "bond_order": 0.53, "charge": -0.64, "hydrogen_bonds_accepted": 0, "angle_from_the_leaving_atom": 177}, {"atoms": "Si2–F4", "group": "F", "length_ang": 1.642, "bond_order": 0.58, "charge": -0.59, "hydrogen_bonds_accepted": 0, "angle_from_the_leaving_atom": 87}, {"atoms": "Si2–O9", "group": "OH", "length_ang": 1.657, "bond_order": 0.72, "charge": -0.89, "hydrogen_bonds_accepted": 1, "angle_from_the_leaving_atom": 91}], "other_changing_bonds": [{"atoms": "O5–H21", "length_ang": 1.24, "bond_order": 0.38}, {"atoms": "O8–H21", "length_ang": 1.18, "bond_order": 0.45}]}, {"point": "intermediate 3", "what": "an adduct", "molecules": "Si₂H₆O₃F₂ + H₃O⁺ + 5 H₂O", "free_energy_at_25_C_kJ_per_mol": {"ωB97M-V": 60.0, "PBE0-D3(BJ)": 58.9, "r²SCAN-D4": 51.1, "LC-ωPBE-D3(BJ)": 64.9, "ωB97M-V in C-PCM": 70.2}, "energy_without_thermal_terms_by_ωB97M-V_kJ_per_mol": -36.1, "centre": "Si2", "centre's_charge": 1.98, "centre's_neighbours": [{"atoms": "Si2–O5", "group": "OH(Si), which leaves", "length_ang": 1.952, "bond_order": 0.36, "charge": -0.85, "hydrogen_bonds_accepted": 0}, {"atoms": "Si2–O1", "group": "OH", "length_ang": 1.657, "bond_order": 0.71, "charge": -0.88, "hydrogen_bonds_accepted": 1, "angle_from_the_leaving_atom": 88}, {"atoms": "Si2–F3", "group": "F", "length_ang": 1.656, "bond_order": 0.55, "charge": -0.63, "hydrogen_bonds_accepted": 0, "angle_from_the_leaving_atom": 176}, {"atoms": "Si2–F4", "group": "F", "length_ang": 1.628, "bond_order": 0.6, "charge": -0.58, "hydrogen_bonds_accepted": 0, "angle_from_the_leaving_atom": 83}, {"atoms": "Si2–O9", "group": "OH", "length_ang": 1.65, "bond_order": 0.72, "charge": -0.88, "hydrogen_bonds_accepted": 1, "angle_from_the_leaving_atom": 90}]}, {"point": "saddle 4", "what": "Between the two ends of its descents, Si2–O5 breaks.", "unstable_mode_per_cm": "137i", "that_mode_mostly_changes": ["Si2–O5"], "free_energy_at_25_C_kJ_per_mol": {"ωB97M-V": 59.5, "PBE0-D3(BJ)": 60.1, "r²SCAN-D4": 52.3, "LC-ωPBE-D3(BJ)": 67.2, "ωB97M-V in C-PCM": 69.1}, "energy_without_thermal_terms_by_ωB97M-V_kJ_per_mol": -37.0, "note": "By ωB97M-V, with the thermal terms, it lies under a neighbouring minimum, and so is no barrier from that side.", "centre": "Si2", "centre's_charge": 2.0, "centre's_neighbours": [{"atoms": "Si2–O5", "group": "OH(Si), which leaves", "length_ang": 2.201, "bond_order": 0.24, "charge": -0.87, "hydrogen_bonds_accepted": 0}, {"atoms": "Si2–O1", "group": "OH", "length_ang": 1.642, "bond_order": 0.73, "charge": -0.88, "hydrogen_bonds_accepted": 1, "angle_from_the_leaving_atom": 84}, {"atoms": "Si2–F3", "group": "F", "length_ang": 1.634, "bond_order": 0.58, "charge": -0.61, "hydrogen_bonds_accepted": 0, "angle_from_the_leaving_atom": 176}, {"atoms": "Si2–F4", "group": "F", "length_ang": 1.614, "bond_order": 0.61, "charge": -0.57, "hydrogen_bonds_accepted": 0, "angle_from_the_leaving_atom": 80}, {"atoms": "Si2–O9", "group": "OH", "length_ang": 1.626, "bond_order": 0.77, "charge": -0.89, "hydrogen_bonds_accepted": 1, "angle_from_the_leaving_atom": 87}]}, {"point": "the products' complex", "molecules": "SiH₂O₂F₂ + SiH₄O + H₃O⁺ + 5 H₂O", "energy_without_thermal_terms_by_ωB97M-V_kJ_per_mol": -48.7, "centre": "Si2", "centre's_charge": 2.06, "centre's_neighbours": [{"atoms": "Si2–O5", "group": "OH(Si), which leaves", "length_ang": 3.856, "bond_order": 0, "charge": -0.89, "hydrogen_bonds_accepted": 1}, {"atoms": "Si2–O1", "group": "OH", "length_ang": 1.607, "bond_order": 0.8, "charge": -0.91, "hydrogen_bonds_accepted": 1}, {"atoms": "Si2–F3", "group": "F", "length_ang": 1.596, "bond_order": 0.64, "charge": -0.58, "hydrogen_bonds_accepted": 0}, {"atoms": "Si2–F4", "group": "F", "length_ang": 1.601, "bond_order": 0.64, "charge": -0.57, "hydrogen_bonds_accepted": 0}, {"atoms": "Si2–O9", "group": "OH", "length_ang": 1.608, "bond_order": 0.8, "charge": -0.91, "hydrogen_bonds_accepted": 1}]}], "barrier": {"range_over_the_methods_kJ_per_mol": 31.9, "that_range_as_percent_of_ωB97M-V's_barrier": 49, "by_ωB97M-V_it_runs": "from the separate reactants to saddle 3", "its_parts_by_ωB97M-V_kJ_per_mol": {"energy_in_a_vacuum": 71.1, "the_continuum": -98.9, "zero_point_energy": 17.4, "thermal_enthalpy": -13.3, "minus_T_times_entropy": 88.2}, "the_same_rise_by_the_structures'_B3LYP-D4_kJ_per_mol": 59.4}, "rates": [{"celsius": 25, "barrier_by_ωB97M-V_kJ_per_mol": 64.5, "log10_of_the_rate_per_second_with_1_mol_per_L_of_etchant": {"ωB97M-V": 1.5, "PBE0-D3(BJ)": 2.3, "r²SCAN-D4": 3.6, "LC-ωPBE-D3(BJ)": 1.0, "ωB97M-V in C-PCM": -2.0}, "log10_of_the_dilute_rate_constant_from_the_separate_reactants_by_ωB97M-V_L_per_mol_s": 1.5}, {"celsius": 80, "barrier_by_ωB97M-V_kJ_per_mol": 79.5, "log10_of_the_rate_per_second_with_1_mol_per_L_of_etchant": {"ωB97M-V": 1.1, "PBE0-D3(BJ)": 1.9, "r²SCAN-D4": 3.0, "LC-ωPBE-D3(BJ)": 0.8, "ωB97M-V in C-PCM": -1.8}}, {"celsius": 160, "barrier_by_ωB97M-V_kJ_per_mol": 101.3, "log10_of_the_rate_per_second_with_1_mol_per_L_of_etchant": {"ωB97M-V": 0.7, "PBE0-D3(BJ)": 1.4, "r²SCAN-D4": 2.4, "LC-ωPBE-D3(BJ)": 0.6, "ωB97M-V in C-PCM": -1.6}}], "net_reaction": {"about": "That bond's reaction with the neutral reagent, between separate molecules in the continuum with no explicit water, each at 1 mol/L but for water, which is pure. Against eight measured equilibria, ωB97M-V's net reactions are 28 kJ/mol (109%) too favourable for the four in which HF replaces a borate's OH, and 6 (47%) off on average for the rest.", "smiles": "O + O[Si](F)(F)O[SiH3] >> O[SiH3] + O[Si](O)(F)F", "free_energy_at_25_C_kJ_per_mol": {"ωB97M-V": 1.2, "PBE0-D3(BJ)": 1.5, "r²SCAN-D4": 0.1, "LC-ωPBE-D3(BJ)": 3.1, "CCSD(T)": 3.9, "ωB97M-V in C-PCM": 1.9}, "energy_without_thermal_terms_by_ωB97M-V_kJ_per_mol": 16.8}, "other_saddles_or_held_points": {"about": "These are the structures' own B3LYP-D4 energies, with no thermal terms, above the reactants' complex. None is on the paths above.", "list": [{"between": ["intermediate 1", "an adduct"], "is_a_saddle": true, "energy_kJ_per_mol": 61.3, "changing_bonds_ang": ["O–H 1.17", "O–H 1.25"]}]}, "starts_in_the_search": 10276, "series": ["Si–OSiH₃, with OH or F on the centre, in which what changes is the number of F groups on the centre", "Si(OH)F₂–OSiH₃ with each etchant"], "structures_ang": {"the separate cluster": ["O -1.799 0.250 1.042", "Si -0.204 0.268 1.256", "F 0.288 1.692 1.790", "F 0.234 -0.749 2.408", "O 0.548 -0.094 -0.092", "Si 0.784 -0.392 -1.704", "H -2.414 0.453 1.764", "H -0.520 -0.711 -2.328", "H 1.712 -1.537 -1.819", "H 1.371 0.819 -2.318"], "the reactants' complex": ["O -0.840 0.454 -1.889", "Si -0.302 -0.895 -2.558", "F -0.583 -0.858 -4.129", "F 1.303 -0.941 -2.472", "O -0.887 -2.240 -1.947", "Si -1.378 -3.434 -0.914", "O 0.519 1.346 2.718", "O 2.196 -1.178 0.263", "O -2.047 0.382 0.338", "O -1.165 2.878 1.161", "O 0.671 2.558 -0.937", "O 2.176 1.387 0.814", "O -0.208 -1.136 1.721", "H -1.367 0.419 -0.995", "H -0.218 -3.880 -0.112", "H -1.896 -4.549 -1.737", "H -2.444 -2.902 -0.038", "H -0.165 1.947 2.341", "H 1.538 1.404 1.649", "H 0.609 -1.303 1.202", "H 2.947 -1.690 0.606", "H 2.178 -1.342 -0.695", "H -1.463 -0.210 0.871", "H -1.885 1.284 0.698", "H -0.563 3.026 0.400", "H -1.641 3.710 1.305", "H 0.185 1.863 -1.439", "H 1.054 3.160 -1.595", "H 2.255 0.411 0.558", "H 1.658 1.855 0.070", "H 0.171 0.438 2.557", "H -0.408 -1.962 2.186"], "saddle 1": ["O 1.287 0.866 -0.229", "Si 0.035 1.862 0.072", "F -0.478 2.811 -1.117", "F 0.849 3.004 0.909", "O -1.032 1.443 1.223", "Si -2.559 0.821 1.448", "O 0.677 0.806 3.607", "O 0.814 -2.707 1.550", "O 2.060 -0.550 1.904", "O -0.353 0.611 -3.827", "O 1.458 -0.780 -2.306", "O -0.343 -2.197 -0.837", "O -1.231 0.409 -1.196", "H 1.322 0.244 -1.012", "H -3.529 1.512 0.571", "H -2.888 1.077 2.868", "H -2.563 -0.635 1.192", "H 1.151 1.528 4.051", "H 1.583 -0.033 2.649", "H 0.041 1.244 3.011", "H 0.122 -2.822 2.221", "H 0.334 -2.584 0.687", "H 1.882 -0.023 1.069", "H 1.546 -1.460 1.785", "H -0.109 1.493 -4.149", "H -0.845 0.199 -4.556", "H 2.344 -0.940 -2.665", "H 0.937 -0.335 -3.015", "H 0.387 -1.927 -1.442", "H -0.808 -2.922 -1.283", "H -1.046 -0.544 -1.025", "H -1.044 0.529 -2.155"], "intermediate 1": ["O -2.009 0.893 1.203", "Si -1.509 1.488 -0.267", "F -2.220 2.999 0.012", "F -2.451 1.261 -1.580", "O -0.010 2.145 -0.542", "Si 0.481 3.697 -0.894", "O 1.049 -0.843 -2.328", "O 2.134 0.641 0.535", "O 1.360 -1.587 1.521", "O -0.998 -1.278 2.501", "O -1.710 -2.489 0.031", "O -0.755 -0.151 -0.537", "O 0.976 -3.020 -0.610", "H -2.541 1.506 1.733", "H 0.337 4.576 0.289", "H -0.301 4.236 -2.030", "H 1.910 3.596 -1.266", "H 1.665 -0.674 1.154", "H 0.790 -0.891 -3.262", "H 1.244 -2.200 0.716", "H 1.868 -0.320 -2.310", "H 1.379 1.148 0.163", "H 1.104 -2.372 -1.342", "H -0.100 -0.311 -1.276", "H -1.084 -1.218 3.465", "H 0.436 -1.460 1.949", "H -1.665 -2.409 1.003", "H -0.877 -2.948 -0.210", "H -1.384 -0.446 2.126", "H -1.228 -1.028 -0.333", "H 2.550 1.229 1.183", "H 1.560 -3.772 -0.796"], "saddle 2": ["O -1.740 1.124 1.457", "Si -1.692 0.945 -0.212", "F -0.143 1.729 -0.192", "F -3.155 0.089 -0.204", "O -2.305 2.107 -1.214", "Si -1.719 3.472 -1.929", "O 1.598 -0.740 -1.684", "O 2.394 1.003 0.289", "O 1.998 -1.005 1.864", "O -0.059 -0.253 3.119", "O -1.230 -2.692 -0.147", "O -0.956 -0.424 -0.907", "O 1.392 -2.805 0.051", "H -2.582 0.836 1.840", "H -0.592 3.158 -2.840", "H -1.272 4.461 -0.917", "H -2.830 4.055 -2.718", "H 2.225 -0.200 1.280", "H 1.838 -0.670 -2.621", "H 1.774 -1.763 1.234", "H 2.144 -0.082 -1.201", "H 1.514 1.432 0.198", "H 1.589 -2.219 -0.724", "H -0.007 -0.396 -1.208", "H -0.648 0.258 2.506", "H 1.134 -0.743 2.387", "H -0.260 -2.937 -0.046", "H -1.607 -3.275 -0.829", "H -0.602 -0.984 3.453", "H -1.184 -1.593 -0.545", "H 3.033 1.702 0.498", "H 1.951 -3.593 -0.037"], "intermediate 2": ["O -0.748 1.397 1.413", "Si -0.406 1.766 -0.193", "F -1.857 1.014 -0.645", "F 1.137 2.423 0.298", "O -0.852 3.238 -0.801", "Si -2.162 3.823 -1.610", "O -0.234 -1.702 -1.799", "O 2.881 0.585 1.305", "O 1.671 -1.650 1.492", "O -0.829 -1.228 1.936", "O -2.048 -2.426 -0.186", "O 0.413 0.684 -1.201", "O 1.882 -2.955 -0.807", "H -0.093 1.734 2.043", "H -3.391 3.729 -0.783", "H -2.374 3.094 -2.885", "H -1.889 5.249 -1.908", "H 2.138 -0.729 1.411", "H 0.568 -2.232 -1.508", "H 1.771 -2.146 0.623", "H -1.016 -1.992 -1.176", "H 3.231 0.871 2.163", "H 2.717 -2.800 -1.281", "H -0.012 -0.720 -1.578", "H -1.110 -1.418 2.845", "H 0.673 -1.506 1.680", "H -2.914 -2.029 -0.371", "H -1.732 -2.006 0.653", "H -0.906 -0.243 1.812", "H 1.377 0.779 -1.222", "H 2.303 1.318 0.995", "H 1.808 -3.921 -0.716"], "saddle 3": ["O 1.211 -1.790 0.769", "Si -0.452 -1.918 0.675", "F -0.295 -3.284 -0.286", "F -1.263 -2.782 1.811", "O -0.630 -0.463 1.807", "Si -1.692 -0.316 3.094", "O -0.225 1.653 -2.358", "O 0.666 1.530 1.358", "O -1.334 -1.157 -0.503", "O 1.949 1.516 -0.937", "O -1.999 1.555 -0.421", "O 2.356 -1.049 -1.615", "O -0.103 -0.794 -2.915", "H 1.555 -1.124 1.382", "H -1.279 -1.179 4.221", "H -1.624 1.106 3.504", "H -3.067 -0.653 2.664", "H -0.950 1.697 -1.655", "H 0.646 1.751 -1.850", "H -0.628 -1.091 -2.131", "H 0.044 0.546 1.551", "H 1.188 1.496 0.495", "H 0.826 -0.985 -2.647", "H -1.618 -0.232 -0.337", "H 2.705 2.118 -1.019", "H 2.262 0.607 -1.203", "H -2.911 1.844 -0.590", "H -1.707 2.048 0.363", "H 3.197 -1.469 -1.854", "H 2.063 -1.466 -0.770", "H 1.313 1.640 2.076", "H -0.203 0.645 -2.679"], "intermediate 3": ["O 1.163 -1.861 0.803", "Si -0.481 -1.999 0.646", "F -0.347 -3.338 -0.319", "F -1.342 -2.793 1.776", "O -0.666 -0.499 1.881", "Si -1.679 -0.387 3.240", "O -0.193 1.743 -2.594", "O 0.397 1.697 1.153", "O -1.290 -1.141 -0.507", "O 2.049 1.596 -0.982", "O -1.885 1.503 -0.400", "O 2.299 -1.091 -1.616", "O -0.018 -0.751 -2.775", "H 1.497 -1.213 1.440", "H -1.203 -1.323 4.276", "H -1.550 1.015 3.689", "H -3.064 -0.690 2.831", "H -0.904 1.809 -1.915", "H 0.638 1.892 -2.083", "H -0.587 -1.017 -1.984", "H -0.190 0.374 1.600", "H 1.076 1.661 0.427", "H 0.929 -0.938 -2.468", "H -1.585 -0.208 -0.342", "H 2.858 2.130 -0.991", "H 2.319 0.678 -1.217", "H -2.747 1.886 -0.175", "H -1.249 1.840 0.267", "H 3.037 -1.607 -1.977", "H 2.048 -1.508 -0.759", "H 0.771 2.237 1.866", "H -0.101 0.306 -2.789"], "saddle 4": ["O 1.135 -1.931 0.762", "Si -0.481 -2.131 0.551", "F -0.362 -3.438 -0.423", "F -1.297 -2.856 1.739", "O -0.631 -0.467 1.984", "Si -1.725 -0.354 3.253", "O -0.195 1.650 -2.428", "O 0.456 1.781 1.207", "O -1.339 -1.205 -0.473", "O 2.002 1.596 -1.051", "O -1.762 1.505 -0.351", "O 2.351 -1.036 -1.598", "O -0.074 -0.818 -2.968", "H 1.420 -1.295 1.436", "H -1.343 -1.310 4.314", "H -1.655 1.036 3.758", "H -3.085 -0.655 2.756", "H -0.897 1.680 -1.696", "H 0.692 1.762 -1.942", "H -0.641 -1.124 -2.226", "H -0.161 0.382 1.712", "H 1.121 1.747 0.476", "H 0.840 -1.000 -2.645", "H -1.558 -0.262 -0.283", "H 2.762 2.171 -1.233", "H 2.290 0.666 -1.246", "H -2.602 1.973 -0.230", "H -1.140 1.837 0.336", "H 3.180 -1.463 -1.864", "H 2.071 -1.475 -0.765", "H 0.804 2.383 1.881", "H -0.175 0.651 -2.742"], "the products' complex": ["O 0.734 -1.867 0.380", "Si -0.768 -2.252 -0.044", "F -0.691 -3.706 -0.697", "F -1.688 -2.407 1.257", "O -1.252 0.937 2.069", "Si -2.104 0.300 3.344", "O 0.087 1.886 -1.957", "O -1.938 1.222 -0.476", "O -1.495 -1.313 -1.128", "O 2.252 1.495 -0.582", "O 1.312 0.336 1.681", "O 2.468 -0.982 -1.684", "O 0.268 -0.310 -3.223", "H 0.951 -1.058 0.938", "H -1.386 -0.867 3.909", "H -2.278 1.323 4.406", "H -3.435 -0.100 2.833", "H -0.708 1.730 -1.345", "H 0.929 1.853 -1.385", "H -0.420 -0.816 -2.746", "H -0.273 0.770 1.999", "H -1.765 1.208 0.506", "H 1.114 -0.637 -2.832", "H -1.740 -0.368 -0.906", "H 2.999 2.111 -0.651", "H 2.535 0.649 -1.016", "H 1.744 0.875 0.971", "H 1.936 0.293 2.423", "H 3.259 -1.496 -1.911", "H 2.011 -1.480 -0.974", "H -2.801 1.643 -0.612", "H 0.145 1.028 -2.547"]}, "run_times": ["search by a learned potential (OrbMol-v2) plus a model of solvation (32 atoms): 894 s on 32 vCPUs (AMD EPYC).", "convergence of saddles, with the descents to their ends, by B3LYP-D4 in C-PCM water, in PySCF, 6 runs (32 atoms): 444 to 1,318 s each on 16 vCPUs (AMD EPYC, Intel Xeon).", "relaxation of the lowest candidates by B3LYP-D4 in C-PCM water, in PySCF, 6 runs (32 atoms): 97 to 575 s each on 16 vCPUs (AMD EPYC, Intel Xeon).", "vibrations by B3LYP-D4 in C-PCM water, in PySCF, 9 runs (32 atoms): 612 to 1,107 s each on 32 vCPUs (AMD EPYC, Intel Xeon).", "search by a learned potential (OrbMol-v2) plus a model of solvation, 4 runs (3 to 10 atoms): 10 to 237 s each on 4 vCPUs (AMD EPYC, Intel Xeon).", "relaxation of the lowest candidates by B3LYP-D4 in C-PCM water, in PySCF, 5 runs (3 to 22 atoms): 17 to 294 s each on 4 vCPUs (AMD EPYC).", "vibrations by B3LYP-D4 in C-PCM water, in PySCF, 4 runs (3 to 10 atoms): 7 to 150 s each on 4 vCPUs (AMD EPYC, Intel Xeon).", "search by a learned potential (OrbMol-v2) plus a model of solvation (22 atoms): 898 s on 16 vCPUs (AMD EPYC).", "vibrations by B3LYP-D4 in C-PCM water, in PySCF (22 atoms): 265 s on 16 vCPUs (AMD EPYC).", "def2-TZVPD single points in PySCF, in four functionals in SMD water, and in ωB97M-V also in C-PCM and a vacuum, 9 runs (32 atoms): 743 to 1,831 s each on 8 vCPUs (AMD EPYC, Intel Xeon).", "def2-TZVPD single points in PySCF, in four functionals in SMD water, and in ωB97M-V also in C-PCM and a vacuum, 5 runs (3 to 22 atoms): 18 to 389 s each on 4 vCPUs (AMD EPYC, Intel Xeon)."]}